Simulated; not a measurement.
{"formula": "CsBiFeCl6", "space_group": "C2", "property": "magnetic ordering temperature, exchange couplings and magnons", "method": {"name": "r²SCAN+U+rVV10 (U = 2.5 eV on Fe) fit to collinear orders' energies, with a classical Monte Carlo", "program": "The DFT code and UppASD 6.0.2", "known_error": "On oxides and fluorides with a U it was mostly too low, and came within a quarter of the measured ordering temperature for 7 of 9 in our first test but only 1 of 11 in a second, where it gave 0.1 to 2 times the measured one, and it was far too high for a ferromagnetic iodide."}, "notes": ["These values belong to the calculated collinear order, which may well not be the real one, and another order would have others.", "The couplings are from the energies of collinear orders, with the relaxed crystal held. 12 runs were made, in cells of up to 36 atoms. The k-meshes have 12 to 24 points.", "The model leaves out anisotropy, which can hold a collinear order against a small gain.", "The Curie–Weiss temperature is much rougher than an ordering temperature, and can have the wrong sign where couplings compete.", "A coupling's neighbours are the number of such pairs that an atom of its first site has, on average.", "With the same couplings, quantum spins S would have mean-field and Curie–Weiss temperatures (S + 1)/S times as large as these classical ones.", "With a U the couplings and magnons may still be too strong. Classical spins order too low, which can hide that in the temperature.", "The values leave out spin–orbit coupling.", "The remaining notes are on the crystal's structure and ground state.", "The crystal's structure is within 0.1 Å of space group P312.", "In our tests on five chlorides and bromides, the gap in r²SCAN with a U was up to 1.5 eV too narrow.", "With spin–orbit coupling a gap in r²SCAN+U+rVV10 is usually too narrow, so it needn't be nearer the real one than the gap without.", "r²SCAN+U+rVV10 can choose the wrong magnetic order, or give one to a crystal that really has none.", "With a U, an order of the d orbitals can distort a crystal far more than it really does."], "caution": "Some of these results are doubtful; see the notes after them.", "structure": {"cell": {"a": 6.765, "b": 11.741, "c": 7.638, "beta": 90.23}, "sites": [["Cs", "2a", 0, 0, 0], ["Bi", "2b", 0, 0.3325, 0.5], ["Fe", "2b", 0, 0.6673, 0.5], ["Cl", "4c", 0.1296, 0.5136, 0.6931], ["Cl", "4c", 0.1648, 0.8101, 0.6919], ["Cl", "4c", 0.2017, 0.181, 0.6971]], "relaxed_in": "r²SCAN+U+rVV10 (U = 2.5 eV on Fe)", "starting_structure": "a calculated one from the Alexandria database"}, "values": {"curie_temperature_K": null, "mean_field_temperature_K": null, "curie_weiss_temperature_K": -0.76, "model_keeps_the_order": false, "magnon_bandwidth_meV": null, "mean_spins_with_what_they_induce_μB": {"Fe": 4.0}, "chief_couplings": [{"pair": "Fe–Fe", "distance_Å": 6.77, "neighbours": 6, "J_meV": -0.03}]}, "ground_state": {"method": "r²SCAN+U+rVV10", "program": "dft", "energy_above_hull_meV_per_atom": 46, "magnetic_order": "ferromagnetic", "kind_of_order_is_decided_in_this_method": false}, "notes_on_the_results": {"notes": ["They are fitted to E = −Σ J e·e over pairs of unit vectors, so a positive J favours parallel spins. There are 3 couplings, out to 7.6 Å, which take in those of longer bonds. Of the couplings, 1 is too small to tell from none, and taken as none. The fit misses the energies by 0.01 meV per spin, where those energies span 0.15 meV per spin. One of the orders lies 0.13 meV per spin below the calculated order.", "All of one atom's couplings add up to: Fe −0.20 meV.", "Cooled in UppASD, the model ends in a spiral or canted state, 0.15 meV per spin below this order. In that state the Fe–Fe pairs at 6.77 Å that are parallel in this order have a mean cosine of −0.50.", "In a classical Monte Carlo (UppASD) the cooled state orders at 0.12 K, against 0.38 K in mean field. Since that state isn't the collinear order that was calculated, neither of its temperatures is given as a value. In one direction its order has next to no stiffness, since its layers or chains are hardly coupled or since couplings cancel, and a lone layer or chain of such spins never quite orders. So the Monte Carlo's figure is only an estimate: the temperature at which the order spreads across the finite sample that was simulated, or across one of its layers. Whether and where the real crystal orders would depend on its anisotropy and on quantum fluctuations, which are left out.", "The remaining notes are on the crystal's structure and ground state.", "The crystal's relaxation began in space group P312 with 9 atoms in the primitive cell, and didn't keep that symmetry.", "The magnetic order is undecided, since the lowest states are too close to rank with confidence."]}, "run_times": {"this_property": ["r²SCAN+U+rVV10 single point, 12 runs (spin-polarised): from 11 s (18 atoms, 24 k-points) to 47 s (18 atoms, 18 k-points) on 16 vCPUs, summing to 5.0 min.", "UppASD, classical Heisenberg Monte Carlo temperature scan with the model's ground state (1 spin and 3 couplings per cell, supercells of some thousands of spins): 66 s on 16 vCPUs (AMD EPYC).", "Together these used 98 vCPU-minutes."]}}